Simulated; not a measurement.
{"material": "amorphous In₂O₃", "defect": "Gd in place of In", "method": "These results are calculated by density functional theory, in the hybrid HSE06 unless a key names another functional. The film is modelled by 6 periodic cells, with no surface, which were chosen from 8 for a low energy and a wide gap. First the learned potential PET-MAD-S 1.6 quenched them from the melt at about 60 K/ps, with springs to keep hot anions from pairing. r²SCAN then aged each by keeping whichever of over 100 local disturbances lowered it, and r²SCAN+rVV10 relaxed it to zero stress. Plain r²SCAN then relaxed its atoms once more. Each site is a random In atom of a cell. The film only relaxes about the defect, and isn't melted or annealed with it, so an impurity that was there during growth may be bonded otherwise. Our plane-wave PAW DFT code relaxed each charge at fixed volume and spin, first in r²SCAN (500 eV) from distorted starts and from the neighbouring charges' structures, and then in HSE06 (450 eV) from the best of those, at the k-point (¼, ¼, ¼), with Γ too for the band edges. Spin–orbit coupling and zero-point motion are left out. Charged cells have Kumagai and Oba's correction, and vertical levels that of Gake et al., both in our own code, with the film's dielectric constants from perturbation theory in r²SCAN, at Γ in one to three of its cells.", "known_error": "In our tests, mostly on vacancies, H and main-group guests in oxides and nitrides, a site's thermodynamic level in HSE06 moved by 0.05 eV in VASP at the same structures (root mean square), by 0.2 in a cell four times as large, and by 0.2 with 60% more starts, which moved a mean of six sites by 0.1. Most hardly moved, and a few by 1 eV or more. Those starts moved HSE06's vertical levels by 0.4 eV, and formation energies in both HSE06 and r²SCAN by 0.2, apart from two sites in Si₃N₄. Where we compared them, HSE06's gaps of such cells lay from about 1.5 eV under measured ones (SiO₂ and AlN) to about 1 over (Nb₂O₅), so whether a level near an edge is in a real film's gap isn't settled.", "check_against_measurements": "In HSE06, eleven vertical levels in amorphous oxides were 0.9 eV from measured absorption, photoemission and detrapping energies (root mean square), which misses our bar of 0.6, though an absorption also has the attraction that these leave out. The error in a change was 1.2 eV, against 2.1 for predicting none. HSE06's thermodynamic levels in two silicate glasses failed against redox potentials in melts: under 80% of pairs were in order, and changes were worse than predicting none. A melt compensates each charge and these cells don't, and the errors follow the defect's charge, by about 1 eV for each unit.", "warnings": ["Where a relaxed state has an unpaired hole on the film's anions, its spin was only tried parallel to the 4f shell's."], "definitions": "A level is the Fermi level at which two relaxed charges are equal in energy, whatever barrier lies between them. A vertical level keeps the atoms of its first charge, and has no attraction between electron and hole. Each method's edges are its own highest filled and lowest empty levels of the same cell with nothing added. They can be tail states, and they and the film's own traps can lie on the miscoordinated atoms that a fast quench leaves. U is the level at which a charge gains an electron less that at which it loses one. It is given only at sites where every carrier is on or beside the defect, and the spin on the Gd changes in both steps with no bond between anions made or broken, so its mean needn't be the difference of the mean levels. A carrier counts as spread if under about half of it lies in a sphere of 15 atoms' volume. So small a cell can't hold a shallow, hydrogen-like state. A state with no unpaired electron is spin-restricted. Each method has its own state of each charge, which is the lowest that it found, except that one with a spread carrier has to be 0.7 eV lower to count, and one with a carrier trapped elsewhere 0.5 eV. Charges that weren't tried can be lower, as the film itself can trap further carriers. A bond is any contact within 0.45 Å of the covalent radii's sum that no third atom bridges at over 80°. Formation energies have the Fermi level at the method's own valence edge, and exchange atoms with hcp Gd and tetragonal In. They leave out what the glass itself gained, where undoing the defect shows a gain. If the Gd held all the change, its formal valence would be the charge plus 3. An atom's spin or share is that in its Voronoi cell.", "charges_tried": ["+1", "0", "−1"], "site": "5 of 6", "place_angstrom": [5.38, -0.2, 6.3], "bonds_of_the_In_that_was_there_in_r2scan": "O at 2.13, O at 2.18, O at 2.18, O at 2.18, O at 2.29, O at 2.29 Å", "the_host_cells_atoms_by_number_of_bonds_in_r2scan": {"In": {"4": 1, "5": 16, "6": 25}, "O": {"3": 18, "4": 45}}, "structure_before_relaxing_made_from_the_r2scan_host": {"lattice_angstrom": [[11.082, 0.088, -0.515], [0.084, 11.219, 0.023], [-0.516, 0.017, 11.372]], "positions_angstrom": {"In1": [3.21, 7.1, 1.6], "In2": [7.76, 7.06, 2.15], "In3": [7.23, 2.77, 7.62], "In4": [1.59, 1.68, 11.07], "In5": [4.67, 5.06, 7.81], "In6": [4.17, 2.0, 8.85], "In7": [0.44, 5.51, 0.31], "In8": [4.69, 6.57, 4.82], "In9": [-0.03, 9.4, 11.03], "In10": [6.62, 4.74, 10.38], "In11": [10.27, 2.87, 4.94], "In12": [2.03, 4.19, 6.14], "In13": [7.79, 0.8, 4.27], "In14": [5.88, 9.59, 2.87], "In15": [7.46, 8.31, 5.59], "In16": [10.37, 0.81, 7.76], "In17": [8.93, 3.39, 1.87], "In18": [9.41, 5.43, 7.63], "In19": [0.04, 0.72, 2.55], "In20": [10.26, 8.63, 7.57], "In21": [7.61, 4.67, 4.9], "In22": [3.17, 10.27, 1.17], "In23": [1.41, 6.4, 8.99], "In24": [2.42, 9.97, 8.76], "In25": [5.77, 4.24, 2.2], "In26": [1.27, 4.18, 2.99], "In27": [5.88, 1.47, 0.74], "In28": [9.35, 2.78, 10.25], "In29": [10.54, 6.9, 4.77], "In30": [8.58, 10.85, 1.21], "In31": [5.67, 8.15, 8.27], "In32": [0.11, 8.11, 2.44], "In33": [7.49, 10.87, 8.99], "In34": [2.67, 9.39, 4.57], "In35": [10.71, 10.42, 4.84], "In36": [3.27, 1.39, 3.31], "In37": [5.89, 9.52, -0.27], "In38": [2.15, 0.8, 6.39], "In39": [2.9, 4.56, 11.06], "In40": [8.24, 7.45, 10.25], "In41": [4.92, 3.01, 5.35], "O42": [6.7, 10.21, 4.72], "O43": [1.82, 8.74, 1.4], "O44": [0.97, 8.45, 9.26], "O45": [10.6, 10.17, 0.95], "O46": [9.93, 4.34, 0.31], "O47": [9.5, 8.92, 5.66], "O48": [8.37, 2.82, 3.85], "O49": [9.68, 10.19, 8.94], "O50": [6.86, 9.66, 7.29], "O51": [3.96, 1.11, 5.29], "O52": [8.23, 4.2, 9.09], "O53": [4.55, 5.49, 1.16], "O54": [7.71, 6.32, 0.2], "O55": [0.66, 10.52, 7.33], "O56": [10.6, 7.63, -0.2], "O57": [1.55, 10.74, 10.7], "O58": [6.84, 0.37, 2.34], "O59": [4.86, 2.38, 2.39], "O60": [2.57, 0.8, 8.45], "O61": [7.72, 5.04, 2.74], "O62": [6.73, 0.17, 10.93], "O63": [2.75, 3.33, 4.2], "O64": [5.63, 3.45, 9.09], "O65": [1.21, 6.13, 2.27], "O66": [6.93, 8.95, 9.85], "O67": [3.42, 7.65, 3.67], "O68": [1.97, 0.9, 1.71], "O69": [6.42, 7.64, 3.71], "O70": [8.74, 7.32, 8.28], "O71": [9.57, 11.17, 3.2], "O72": [7.42, 9.04, 1.39], "O73": [0.33, 4.84, 4.98], "O74": [9.01, 3.77, 6.41], "O75": [10.92, 2.77, 2.84], "O76": [11.05, 2.01, 9.34], "O77": [1.33, 0.1, 4.44], "O78": [5.76, 7.34, 6.39], "O79": [4.69, 11.21, 0.14], "O80": [4.67, 8.66, 1.22], "O81": [0.08, 6.66, 7.31], "O82": [2.88, 4.98, 8.99], "O83": [5.43, 4.7, 4.19], "O84": [6.99, 3.3, 0.66], "O85": [9.53, 1.6, 0.71], "O86": [5.79, 12.0, 8.19], "O87": [5.74, 6.25, 9.14], "O88": [3.49, 2.55, 10.79], "O89": [9.59, 0.9, 5.74], "O90": [1.75, 3.68, 0.8], "O91": [9.65, 7.33, 2.91], "O92": [4.15, 9.03, 9.37], "O93": [0.89, 2.47, 6.62], "O94": [6.27, 4.3, 6.54], "O95": [0.7, 8.58, 4.52], "O96": [3.92, 10.51, 3.19], "O97": [3.43, 9.99, 6.46], "O98": [1.84, 6.4, 11.13], "O99": [6.57, 1.68, 5.75], "O100": [8.49, 1.46, 8.64], "O101": [3.35, 5.79, 6.27], "O102": [3.7, 3.16, 7.07], "O103": [-0.19, 5.17, 9.62], "O104": [8.58, 6.38, 5.56], "Gd105": [5.38, -0.2, 6.3]}}, "gap_in_hse06_ev": 2.21, "gap_in_r2scan_ev": 1.24, "levels": [{"charges": "+1/0", "above_valence_edge_in_hse06_ev": 0.73, "below_conduction_edge_in_hse06_ev": 1.48, "above_valence_edge_in_r2scan_ev": 0.15, "notes_on_hse06": ["Here the spin changes on the atoms beside the Gd, and hardly on the Gd itself."]}, {"charges": "0/−1", "above_valence_edge_in_hse06_ev": null, "below_conduction_edge_in_hse06_ev": null, "notes_on_hse06": ["Here there is no value, as a carrier is spread over the cell at charge −1."]}], "vertical_levels": [{"from_charge": "+1", "to_charge": "0", "above_valence_edge_in_hse06_ev": 2.01, "below_conduction_edge_in_hse06_ev": 0.2}], "states_in_hse06": [{"charge": "+1", "unpaired_electrons": 8, "carriers": "on or beside the defect", "lowest_of_the_charges_tried_at_fermi_levels": "below 0.73 eV", "formation_energy_in_r2scan_ev": -4.87, "correction_included_in_hse06_ev": 0.26, "bonds_of_the_added_Gd": "O at 2.19, O at 2.26, O at 2.28, O at 2.37, O at 2.47, O at 2.62, O at 2.79 Å", "atoms_with_most_spin": [{"atom": "Gd105", "spin": 6.99}, {"atom": "O50", "spin": 0.89, "from_the_added_atom_angstrom": 2.6, "bonds": "In at 2.23, In at 2.38, In at 2.48, Gd at 2.62 Å"}], "other_minima": [{"uncorrected_energy_over_this_in_hse06_ev": 0.42, "unpaired_electrons": 8, "carriers": "some trapped elsewhere in the film"}, {"uncorrected_energy_over_this_in_hse06_ev": 0.57, "unpaired_electrons": 8}], "unpaired_electrons_tried_in_either_method": [8], "starts": {"HSE06": 4, "r²SCAN": 22}, "largest_force_ev_per_angstrom": 0.01, "relaxed_positions_of_atoms_that_moved_over_0.15_angstrom": {"In2": [7.84, 7.04, 2.02], "In5": [4.55, 4.78, 7.88], "In6": [4.16, 1.81, 8.91], "In9": [0.0, 9.36, 11.18], "In11": [10.28, 2.99, 4.83], "In12": [1.77, 4.51, 6.63], "In15": [7.6, 8.24, 5.45], "In16": [10.51, 1.36, 7.53], "In20": [9.96, 9.02, 7.71], "In23": [1.23, 6.5, 9.12], "In24": [2.19, 10.01, 8.66], "In31": [5.25, 7.91, 8.34], "In33": [7.52, 10.99, 9.13], "In38": [2.25, 1.1, 6.28], "In40": [8.3, 7.79, 10.19], "In41": [4.78, 3.09, 5.33], "O42": [6.89, 10.15, 4.72], "O44": [0.73, 8.5, 9.22], "O45": [10.68, 10.16, 1.11], "O47": [9.66, 8.77, 5.66], "O49": [9.29, 9.8, 9.57], "O50": [7.66, 9.84, 7.22], "O54": [7.75, 6.45, 0.0], "O55": [0.24, 10.56, 7.58], "O56": [10.58, 7.6, -0.06], "O60": [2.46, 0.8, 8.34], "O63": [2.8, 3.18, 4.18], "O64": [5.66, 3.27, 9.03], "O66": [6.65, 8.95, 9.52], "O78": [5.63, 8.02, 6.33], "O81": [0.32, 6.11, 7.22], "O82": [2.61, 4.96, 8.84], "O86": [5.64, 11.6, 8.34], "O87": [5.49, 6.07, 9.15], "O88": [3.36, 2.58, 10.68], "O89": [9.6, 1.04, 5.63], "O92": [3.86, 8.97, 9.38], "O93": [0.74, 2.55, 6.75], "O97": [3.16, 10.02, 6.47], "O101": [3.49, 5.75, 6.3], "O102": [3.54, 3.03, 7.05], "O103": [-0.29, 5.23, 9.75], "Gd105": [5.31, -0.43, 6.3]}}, {"charge": "0", "unpaired_electrons": 7, "carriers": "on or beside the defect", "lowest_of_the_charges_tried_at_fermi_levels": "above 0.73 eV", "formation_energy_in_r2scan_ev": -4.71, "bonds_of_the_added_Gd": "O at 2.24, O at 2.29, O at 2.29, O at 2.33, O at 2.36, O at 2.40 Å", "atoms_with_most_spin": [{"atom": "Gd105", "spin": 6.99}], "other_minima": [{"uncorrected_energy_over_this_in_hse06_ev": 0.1, "unpaired_electrons": 7}], "unpaired_electrons_tried_in_either_method": [7], "starts": {"HSE06": 2, "r²SCAN": 13}, "largest_force_ev_per_angstrom": 0.016, "relaxed_positions_of_atoms_that_moved_over_0.15_angstrom": {"O50": [7.02, 9.65, 7.35], "O60": [2.68, 0.73, 8.34], "O78": [5.67, 7.58, 6.31], "O92": [4.25, 9.13, 9.26], "O97": [3.26, 9.96, 6.38]}}, {"charge": "−1", "unpaired_electrons": 8, "carriers": "some spread over the cell", "bonds_of_the_added_Gd": "O at 2.23, O at 2.29, O at 2.29, O at 2.32, O at 2.36, O at 2.40 Å", "atoms_with_most_spin": [{"atom": "Gd105", "spin": 6.99}], "other_minima": [{"uncorrected_energy_over_this_in_hse06_ev": 0.05, "unpaired_electrons": 8}], "unpaired_electrons_tried_in_either_method": [8], "starts": {"HSE06": 3, "r²SCAN": 16}, "largest_force_ev_per_angstrom": 0.019, "relaxed_positions_of_atoms_that_moved_over_0.15_angstrom": {"O50": [7.02, 9.64, 7.35], "O60": [2.68, 0.73, 8.34], "O78": [5.67, 7.57, 6.32], "O92": [4.25, 9.13, 9.27], "O97": [3.26, 9.95, 6.4]}}]}